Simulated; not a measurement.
{"material": "P-3m1 NiTe₂(0001) on Pnma NiGe(101)", "family": "joints between two conductors", "design": {"substrate": "NiGe", "film": "NiTe2", "fit": 1}, "method": "One abrupt interface between two stoichiometric slabs in vacuum, at 0 K, with the film strained to the substrate. Indices are on the axes of each space group's standard setting. Each crystal was relaxed beforehand in r²SCAN+rVV10 in VASP. The learned potential PET-MAD ranked its faces and endings, and with D3 chose the arrangement, and but for magnetic metals and some other magnets set the film's thinning and inner displacements and each slab's far face, which DFT holds as they are. r²SCAN+rVV10 in our DFT code (PAW, 480 eV, dipole correction) relaxed up to 6 Å on each side of the interface, and the same atoms of each slab alone, for up to three pairs of endings. The values are those of the pair with the highest work of separation less the cost of its two cuts, which is the potential's less what the bare slabs gain in DFT.", "check_against_measurements": {"summary": "The works were compared with published values for 30 pairs. The 6 pairs of solid elements, whose values rest on estimated surface energies, were 0.27 J/m² off (root mean square), but the 24 of a metal on a carbide, nitride or boride, mostly measured as liquid drops and then raised by 28% (the median by which the solid metals' calculated surface energies exceed their liquids' measured surface tensions), were 1.3 J/m² too high on average, and their differences hardly beat predicting none (1.15 against 1.26 J/m²). The work functions of 41 faces, nearly all of elements, were 0.31 eV off, and 0.11 eV too low on average. Works between other compounds, and the distance, are unchecked. About a fifth of the library was added after this comparison: most of its magnets, ordered alloys and semimetals, every crystal of over 24 atoms, and those with Pr, Nd or a noble gas.", "properties": {"work of separation": {"bar": "missed, with an error in a change of 1.18 J/m², against a bar of 0.45 and 1.44 for predicting no change", "least_change_taken_as_resolved": "1.45 J/m²"}, "contact potential": {"bar": "missed, with an error in a change of 0.41 eV, against a bar of 0.30 and 0.82 for predicting no change", "least_change_taken_as_resolved": "0.45 eV"}}}, "warnings": ["Nothing tests how far the two crystals would react in time, or whether this interface could be grown. Other faces, endings or oxygen contents can give very different values."], "substrate": {"formula": "NiGe", "space_group": "Pnma", "lattice_lengths_A": [5.315, 3.426, 5.777], "face": "(101)", "cells_in_the_ending": 1, "outer_planes_before_relaxing": "Ni₂Ge, Ge at 0.8 Å, Ge at 1.6 Å, Ni₂Ge at 2.4 Å", "on_the_relaxed_bare_face": "each element's outermost atom lies at a depth of 0.0 Å for Ge and 0.1 Å for Ni", "bare_work_function_eV": 4.74}, "film": {"formula": "NiTe2", "space_group": "P-3m1", "lattice_lengths_A": [3.849, 3.849, 5.288], "face": "(0001)", "cells_in_the_ending": 1, "outer_planes_before_relaxing": "Te, Ni at 1.3 Å, Te at 2.6 Å", "on_the_relaxed_bare_face": "each element's outermost atom lies at a depth of 0.0 Å for Te and 1.3 Å for Ni", "note": "The lattice lengths are the unstrained crystal's, and the bare levels the strained film's.", "bare_work_function_eV": 4.72}, "fit": "4 cells of NiTe₂(0001) on 2 of NiGe(101), with [1-100] along [010], in 53.8 Å² and 84 atoms; the film is strained by +2.8% and +2.0% in the plane and −3.3% along its normal", "values": {"work_of_separation_J_per_m2": 1.59, "shortest_distance_across_A": 2.5, "contact_potential_eV": -0.02}, "standard_errors": {}, "definitions": {"work_of_separation_J_per_m2": "The energy to part the interface into two relaxed slabs, with the film still strained.", "shortest_distance_across_A": "The shortest distance between an atom of the substrate and one of the film.", "contact_potential_eV": "The film's work function less the substrate's, on the bare faces that join."}, "search": ["the learned potential PET-MAD, with D3's dispersion, relaxed 32 placings of 2 pairs of endings, and has a work of separation of 1.64 J/m² for this one", "NiGe ends, before relaxing and in one cell of its face, in Ni₂Ge, Ge at 0.8 Å, Ge at 1.6 Å, Ni₂Ge at 2.4 Å", "NiTe₂ ends, before relaxing and in one cell of its face, in Te, Ni at 1.3 Å, Te at 2.6 Å"], "other_endings": ["in the same DFT with NiGe ending in Ge, Ni₂Ge at 0.8 Å, Ni₂Ge at 2.3 Å, which ranks 0.43 J/m² behind: contact potential −0.28 eV and work of separation 1.04 J/m², with a bare work function of 5.00 eV for NiGe and Te–Ni nearest across (its joined cell's furthest atom, of Te, moved 0.76 Å)"], "bonding": "shortest distance across 2.50 Å (Te–Ni, the film's atom first); contacts within 1.17 times their covalent radii and 0.7 Å of both atoms' shortest: Te–Ni 11.2 per nm² at 2.50–2.69 Å", "structure": {"cell_A": [[6.851, 0.0, 0.0], [0.0, 7.85, 0.0], [0.0, 0.0, 38.4]], "symbols": "Ni Ni Ge Ge Ge Ge Ni Ni Ni Ni Ge Ge Ge Ge Ni Ni Ni Ni Ge Ge Ge Ge Ni Ni Ni Ni Ge Ge Ge Ge Ni Ni Ni Ni Ge Ge Ge Ge Ni Ni Ni Ni Ge Ge Ge Ge Ni Ni Te Ni Te Te Ni Te Te Ni Te Te Ni Te Te Ni Te Te Ni Te Te Ni Te Te Ni Te Te Ni Te Te Ni Te Te Ni Te Te Ni Te", "substrate_atoms": 48, "positions_from_the_learned_potential_A": [[2.57, 3.75, 6.75], [0.85, 7.66, 6.8], [2.57, 1.44, 6.61], [2.57, 6.05, 7.24], [0.86, 3.99, 8.23], [0.86, 0.8, 8.88], [2.57, 2.42, 9.03], [0.85, 6.31, 9.05], [2.57, 0.19, 10.5], [0.86, 4.07, 10.56], [2.57, 5.72, 10.61], [2.57, 2.52, 11.32], [0.86, 0.42, 12.12], [0.86, 5.09, 12.82], [2.57, 6.74, 12.89], [0.86, 2.77, 12.94], [2.56, 4.52, 14.44], [0.84, 0.52, 14.43], [2.57, 2.18, 14.52], [2.57, 6.88, 15.21], [0.87, 4.81, 16.16], [0.78, 1.59, 16.63], [2.54, 3.16, 16.68], [0.88, 7.12, 16.83], [6.0, 3.75, 6.75], [4.28, 7.66, 6.8], [5.99, 1.44, 6.61], [5.99, 6.05, 7.24], [4.28, 3.99, 8.23], [4.28, 0.8, 8.88], [6.0, 2.42, 9.03], [4.28, 6.31, 9.05], [5.99, 0.19, 10.5], [4.28, 4.07, 10.56], [5.99, 5.72, 10.61], [5.99, 2.52, 11.32], [4.28, 0.42, 12.12], [4.28, 5.09, 12.83], [6.0, 6.74, 12.9], [4.28, 2.77, 12.94], [6.0, 4.54, 14.41], [4.3, 0.52, 14.43], [5.99, 2.21, 14.53], [6.01, 6.83, 15.23], [4.26, 4.81, 16.16], [4.32, 1.61, 16.62], [5.98, 3.28, 16.69], [4.29, 7.12, 16.82], [4.86, 2.24, 31.79], [3.71, 0.28, 30.51], [5.99, 0.28, 29.27], [4.83, 2.24, 26.61], [3.69, 0.28, 25.35], [5.97, 0.28, 24.09], [4.83, 2.16, 21.52], [3.59, 0.32, 20.23], [6.01, 0.04, 18.71], [4.86, 6.16, 31.79], [3.71, 4.2, 30.51], [5.99, 4.2, 29.27], [4.83, 6.17, 26.61], [3.69, 4.21, 25.35], [5.97, 4.21, 24.09], [4.72, 6.23, 21.46], [3.68, 4.24, 20.29], [5.92, 4.08, 19.05], [1.43, 4.2, 31.79], [0.29, 2.24, 30.51], [2.56, 2.24, 29.27], [1.41, 4.21, 26.61], [0.27, 2.24, 25.35], [2.55, 2.24, 24.09], [1.41, 4.28, 21.52], [0.23, 2.21, 20.3], [2.49, 2.38, 19.08], [1.43, 0.28, 31.79], [0.29, 6.16, 30.51], [2.56, 6.16, 29.27], [1.41, 0.28, 26.61], [0.27, 6.17, 25.35], [2.55, 6.17, 24.09], [1.28, 0.2, 21.45], [0.18, 6.1, 20.22], [2.61, 6.36, 18.68]], "relaxed_positions_A": [[2.57, 3.75, 6.75], [0.85, 7.66, 6.8], [2.57, 1.44, 6.61], [2.57, 6.05, 7.24], [0.86, 3.99, 8.23], [0.86, 0.8, 8.88], [2.57, 2.42, 9.03], [0.85, 6.31, 9.05], [2.57, 0.19, 10.5], [0.86, 4.07, 10.56], [2.57, 5.72, 10.61], [2.57, 2.52, 11.32], [0.85, 0.43, 12.11], [0.85, 5.1, 12.83], [2.56, 6.76, 12.9], [0.86, 2.78, 12.95], [2.56, 4.49, 14.43], [0.84, 0.49, 14.41], [2.57, 2.14, 14.52], [2.57, 6.84, 15.21], [0.85, 4.79, 16.19], [0.79, 1.58, 16.62], [2.54, 3.15, 16.68], [0.89, 7.13, 16.82], [6.0, 3.75, 6.75], [4.28, 7.66, 6.8], [5.99, 1.44, 6.61], [5.99, 6.05, 7.24], [4.28, 3.99, 8.23], [4.28, 0.8, 8.88], [6.0, 2.42, 9.03], [4.28, 6.31, 9.05], [5.99, 0.19, 10.5], [4.28, 4.07, 10.56], [5.99, 5.72, 10.61], [5.99, 2.52, 11.32], [4.28, 0.43, 12.11], [4.27, 5.1, 12.83], [5.99, 6.75, 12.91], [4.27, 2.79, 12.95], [5.99, 4.49, 14.4], [4.3, 0.49, 14.41], [5.99, 2.18, 14.52], [6.01, 6.77, 15.25], [4.25, 4.79, 16.18], [4.3, 1.58, 16.62], [5.97, 3.24, 16.68], [4.29, 7.11, 16.82], [4.94, 2.24, 31.83], [3.79, 0.27, 30.55], [6.07, 0.27, 29.31], [4.92, 2.24, 26.65], [3.77, 0.28, 25.39], [6.06, 0.28, 24.13], [4.86, 2.17, 21.55], [3.59, 0.35, 20.25], [6.05, 0.0, 18.72], [4.94, 6.16, 31.83], [3.79, 4.2, 30.55], [6.07, 4.2, 29.31], [4.92, 6.16, 26.65], [3.77, 4.2, 25.39], [6.06, 4.2, 24.13], [4.7, 6.26, 21.5], [3.69, 4.26, 20.31], [5.93, 4.07, 19.04], [1.52, 4.2, 31.83], [0.37, 2.23, 30.55], [2.65, 2.24, 29.31], [1.49, 4.2, 26.65], [0.35, 2.24, 25.39], [2.63, 2.24, 24.13], [1.45, 4.27, 21.57], [0.24, 2.2, 20.3], [2.5, 2.41, 19.1], [1.52, 0.27, 31.83], [0.37, 6.16, 30.55], [2.65, 6.16, 29.31], [1.49, 0.28, 26.65], [0.35, 6.16, 25.39], [2.63, 6.16, 24.13], [1.26, 0.19, 21.49], [0.19, 6.07, 20.25], [2.63, 6.39, 18.68]], "largest_force_eV_per_A": 0.018}, "run_times": ["structure search with the learned potential PET-MAD and D3 (84 atoms): 142 s on 16 vCPUs (AMD EPYC).", "r²SCAN+rVV10 relaxation of a slab in our DFT code, 5 runs (36 to 84 atoms): 27 to 143 s each on 16 vCPUs (AMD EPYC, Intel Xeon).", "r²SCAN+rVV10 single point of a slab in our DFT code, 5 runs (36 to 84 atoms): 49 to 285 s each on 16 vCPUs (AMD EPYC, Intel Xeon)."]}